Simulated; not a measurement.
{"material": "amorphous Ta₆₁Nb₁₇Bi₁₁Ge₁₁ oxide", "family": "optical oxide films and glasses", "design": {"base": "Ta", "second": "Nb", "second_percent": 17, "third": "Ge", "third_percent": 11, "fourth": "Bi", "fourth_percent": 11}, "nominal_atomic_percent": {"Bi": 3.3, "Ge": 3.3, "Nb": 5.1, "O": 70.01, "Ta": 18.29}, "method": "One cell of this glass, which learned potentials quenched from the melt and DFT then relaxed. One cell's values scatter about the glass's. Springs kept the hot anions from pairing. So fast a quench leaves more disorder than a real glass has, and the composition may really crystallise or unmix. VASP then calculated the cells in r²SCAN+rVV10 at one k-point, without spin. A cell counts as relaxed if no force is over 0.15 eV/Å. A learned potential proposes how the ions follow a strain or a field, and directions in which it slides are pinned. That can leave one cell's modulus a fifth too high. The moduli are Voigt's averages, an upper bound. Neighbours are counted within 1.32 times the cation's usual distance to its three nearest anions, and their means are over the cations. The mean bond length averages each kind of bond's median. The formation energy is from the elements' crystals and molecules, whose runs had their own cutoff and k-meshes, with no correction. The electrons' responses are plain r²SCAN's. The spectrum is of independent electrons on a finer mesh, with the empty bands raised by HSE06's shift. Tauc's line is fitted where α is 30,000 to 200,000 per cm, and no gap is given where it ends well below the cells' lowest transitions. The index is at 633 nm, from ε∞ in a finite field, with that spectrum's dispersion.", "check_against_measurements": {"summary": "Against measurements on dense films and bulk glasses of oxides and oxynitrides, this method's mean error, and its root-mean-square error in a change, were: density 1% low and 5% (45 cases); Young's modulus 18% low and 21% (29 cases); index 1% high and 3% (34 cases); dielectric constant κ 3% low and 37% (76 cases); Tauc gap 13% low and 23% (31 cases, and 1 with no value). Over amorphous materials of all sorts, they were 1% high and 2% for 50 bond lengths, and 1% high and 13% for 53 coordination numbers. No formation energy or thermal conductivity was compared.", "properties": {"density": {"bar": "met", "least_change_taken_as_resolved": "12%"}, "Young's modulus": {"bar": "missed, with an error in a change of 21% (23% among films), against a bar of 11% and 64% for predicting no change", "least_change_taken_as_resolved": "26%"}, "refractive index": {"bar": "missed, with an error in a change of 4.1% among films, against a bar of 3.5% and 19% for predicting no change", "least_change_taken_as_resolved": "7%"}, "dielectric constant κ": {"bar": "missed, with an error in a change of 37% (45% among films), against a bar of 15% and 90% for predicting no change", "least_change_taken_as_resolved": "57%"}, "Tauc gap": {"bar": "missed, with an error in a change of 23%, against a bar of 9% and 39% for predicting no change", "least_change_taken_as_resolved": "26%"}, "mean bond length": {"bar": "missed, with an error in a change of 2.7% among films, against a bar of 2% and 22% for predicting no change", "least_change_taken_as_resolved": "4%"}, "mean coordination number": {"bar": "missed, with an error in a change of 13% (15% among films), against a bar of 10% and 69% for predicting no change", "least_change_taken_as_resolved": "17%"}}}, "atoms_in_the_cell": {"Bi": 3, "Ge": 4, "Nb": 5, "O": 70, "Ta": 18}, "density_g_per_cm3": 6.64, "youngs_modulus_gpa": 83.253, "mean_coordination": 5.5, "mean_bond_length_angstrom": 1.967, "formation_energy_ev_per_atom": -2.719, "static_dielectric_constant": 20.814, "refractive_index": 2.101, "tauc_gap_ev": 4.336, "bulk_modulus_gpa": 56.887, "shear_modulus_gpa": 33.14, "electronic_dielectric_constant": 4.222, "hse06_gap_between_levels_at_gamma_ev": 4.206, "failures": [], "structure_from_the_learned_potential": {"cubic_cell_side_angstrom": 11.482, "positions_angstrom": {"Bi": [[5.287, 1.931, 10.495], [3.092, 4.341, 8.224], [8.905, 8.998, 7.032]], "Ge": [[8.177, 8.043, 3.564], [6.707, 1.143, 3.444], [5.472, 9.512, 3.929], [8.502, 2.18, 5.603]], "Nb": [[9.598, 5.275, 4.387], [3.598, 8.501, 6.509], [3.963, 5.128, 4.861], [8.588, 1.783, 0.593], [4.186, 10.243, 9.413]], "O": [[8.24, 0.762, 4.538], [3.467, 3.433, 1.539], [5.377, 9.104, 10.402], [2.487, 9.287, 9.361], [9.927, 4.556, 9.667], [4.529, 8.383, 8.118], [1.66, 6.075, 3.738], [8.034, 5.215, 7.898], [7.82, 5.25, 3.556], [4.663, 6.516, 10.786], [9.814, 6.859, 10.94], [10.82, 11.217, 4.378], [7.744, 0.545, 2.077], [5.83, 4.582, 1.027], [7.377, 2.79, 6.79], [5.411, 2.199, 2.602], [0.302, 4.746, 0.398], [6.959, 2.76, 4.272], [10.288, 2.465, 0.037], [10.936, 5.705, 5.778], [9.646, 1.31, 6.672], [5.156, 4.445, 6.122], [1.006, 11.345, 0.795], [4.029, 11.188, 7.703], [2.961, 2.308, 7.512], [0.065, 7.462, 1.49], [1.401, 2.122, 2.567], [5.114, 5.189, 3.435], [10.197, 1.19, 2.082], [1.931, 7.602, 6.875], [10.018, 9.968, 1.829], [5.061, 9.356, 5.605], [7.237, 2.45, 11.003], [8.502, 9.7, 4.031], [8.843, 7.563, 2.043], [3.673, 3.972, 10.453], [0.287, 8.269, 4.975], [2.636, 5.982, 1.222], [6.11, 11.463, 9.673], [9.476, 3.511, 4.977], [10.746, 5.194, 2.989], [10.867, 10.058, 6.849], [5.64, 3.186, 8.826], [1.249, 2.376, 11.122], [8.61, 0.226, 10.996], [1.165, 4.443, 9.013], [0.907, 0.554, 6.627], [5.772, 11.22, 3.834], [2.364, 9.224, 0.605], [11.028, 2.116, 8.865], [11.273, 9.155, 10.929], [9.111, 10.792, 8.555], [3.435, 0.444, 2.011], [7.358, 6.6, 10.084], [0.466, 11.228, 9.325], [3.301, 11.363, 10.526], [2.27, 5.081, 6.175], [3.874, 7.044, 5.302], [8.08, 3.219, 1.836], [6.435, 8.129, 3.457], [8.916, 7.128, 4.875], [3.152, 3.559, 4.231], [7.265, 8.886, 8.633], [9.781, 7.449, 8.144], [1.445, 10.19, 3.48], [2.41, 10.067, 6.015], [8.362, 9.153, 11.168], [3.323, 1.081, 4.835], [5.52, 5.945, 8.217], [4.077, 9.254, 2.905]], "Ta": [[2.837, 0.723, 6.567], [5.741, 7.348, 9.499], [7.738, 10.374, 9.864], [4.067, 5.008, 0.427], [9.06, 6.182, 9.32], [6.648, 4.049, 2.718], [2.685, 10.218, 2.132], [0.008, 3.563, 10.145], [0.393, 1.58, 1.115], [9.882, 8.355, 0.609], [6.462, 4.259, 7.57], [9.446, 11.146, 3.126], [0.808, 5.853, 1.812], [10.819, 0.501, 7.902], [0.578, 10.051, 5.294], [1.118, 6.473, 5.51], [3.366, 2.193, 2.904], [1.323, 10.135, 10.614]]}}, "structure_relaxed_by_dft": {"cubic_cell_side_angstrom": 11.293, "positions_angstrom": {"Bi": [[5.206, 2.458, 10.543], [3.08, 4.495, 8.112], [8.774, 8.733, 6.886]], "Ge": [[7.964, 7.77, 3.49], [6.478, 0.999, 3.39], [5.244, 9.19, 4.027], [8.194, 2.08, 5.596]], "Nb": [[9.436, 5.117, 4.404], [3.371, 8.444, 6.744], [3.863, 5.287, 4.539], [8.47, 1.765, 0.549], [4.366, 10.32, 9.229]], "O": [[7.974, 0.68, 4.507], [3.324, 3.44, 1.519], [5.658, 9.204, 10.329], [2.397, 9.379, 8.764], [9.702, 4.288, 9.404], [4.52, 8.435, 8.279], [1.711, 5.793, 3.688], [7.935, 5.286, 7.511], [7.605, 5.154, 3.527], [4.841, 6.665, 10.962], [9.778, 6.569, 10.774], [10.545, 11.076, 4.354], [7.563, 0.467, 2.039], [5.795, 4.14, 0.791], [7.021, 2.766, 6.689], [5.288, 2.034, 2.409], [0.322, 4.577, 0.387], [6.665, 2.673, 4.188], [10.178, 2.323, 11.216], [10.848, 5.516, 5.702], [9.301, 1.247, 6.69], [5.276, 4.889, 5.716], [1.025, 11.016, 0.752], [4.096, 11.162, 7.503], [2.885, 2.409, 7.417], [0.055, 7.317, 1.621], [1.33, 2.044, 2.532], [4.84, 5.282, 2.843], [10.032, 1.116, 1.996], [1.934, 7.245, 7.118], [9.892, 9.731, 1.788], [4.939, 8.989, 5.733], [7.336, 2.513, 10.625], [8.278, 9.454, 3.901], [8.628, 7.316, 1.964], [3.638, 4.259, 10.403], [0.4, 8.119, 5.03], [2.549, 6.085, 1.237], [6.02, 0.134, 9.383], [9.215, 3.366, 4.96], [10.535, 4.985, 2.973], [10.694, 9.872, 6.773], [5.466, 3.459, 8.677], [1.335, 2.259, 10.855], [8.389, 0.114, 10.9], [1.129, 4.604, 8.869], [0.858, 0.527, 6.51], [5.554, 10.905, 3.894], [2.461, 8.97, 0.419], [11.028, 2.122, 8.556], [11.197, 8.799, 10.671], [8.889, 10.53, 8.421], [3.385, 0.342, 1.959], [7.312, 6.257, 9.931], [0.237, 11.077, 9.348], [3.233, 11.164, 10.345], [2.382, 4.906, 6.0], [3.372, 7.118, 5.153], [7.969, 3.119, 1.852], [6.216, 7.806, 3.541], [8.794, 6.969, 4.84], [3.392, 3.525, 4.147], [7.216, 8.546, 8.503], [9.799, 7.28, 8.01], [1.348, 9.981, 3.387], [2.388, 9.93, 5.981], [8.275, 8.861, 10.959], [3.195, 1.106, 4.719], [5.352, 6.057, 8.116], [3.91, 8.975, 2.911]], "Ta": [[2.783, 0.834, 6.484], [5.827, 7.324, 9.459], [7.517, 10.159, 9.767], [4.093, 5.182, 0.662], [9.022, 5.996, 9.146], [6.489, 3.92, 2.663], [2.597, 9.957, 2.007], [0.092, 3.467, 9.885], [0.421, 1.462, 1.012], [9.775, 8.129, 0.587], [6.323, 4.421, 7.315], [9.217, 10.913, 3.038], [0.775, 5.674, 1.825], [10.563, 0.415, 7.805], [0.577, 9.976, 5.193], [1.204, 6.364, 5.487], [3.274, 2.133, 2.823], [1.377, 9.865, 10.28]]}}, "run_times": ["melt and quench on the learned potential PET-MAD-S 1.6 (with VASP's single points, to correct its pressure), 6 runs (97 to 103 atoms): 7,673 to 9,309 s each on 4 vCPUs (AMD EPYC).", "r²SCAN+rVV10 relaxation in VASP, 6 runs (97 to 103 atoms): 792 to 4,787 s each on 16 vCPUs (AMD EPYC, Intel Xeon).", "r²SCAN response to a field in VASP, 4 runs (97 to 103 atoms): 1,415 to 4,043 s each on 16 vCPUs (AMD EPYC, Intel Xeon).", "r²SCAN response to a field in VASP (again, by damped steps, as the Born charges had missed their sum rule), 2 runs (97 atoms): 2,419 to 2,564 s each on 16 vCPUs (Intel Xeon).", "r²SCAN+rVV10 force constants in VASP, 4 runs (97 to 103 atoms): 881 to 1,728 s each on 16 vCPUs (AMD EPYC, Intel Xeon).", "r²SCAN+rVV10 elastic constants in VASP, 6 runs (97 to 103 atoms): 1,582 to 2,483 s each on 16 vCPUs (AMD EPYC, Intel Xeon).", "HSE06 levels in VASP, 4 runs (97 to 103 atoms): 272 to 502 s each on 16 vCPUs (AMD EPYC, Intel Xeon).", "r²SCAN optical spectrum in VASP, 4 runs (97 to 103 atoms): 494 to 1,239 s each on 16 vCPUs (AMD EPYC, Intel Xeon)."]}